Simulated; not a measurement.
{"formula": "Ca2Ni15Zn2", "space_group": "R-3m", "property": "orbital make-up of the electronic states", "method": {"name": "r²SCAN, with Löwdin's projections of the states", "program": "our DFT code", "known_error": "In our tests on 61 crystals, our DFT code and VASP agreed within 0.05 eV on a centre and 1 point on a share nine times in ten, but another choice of orbitals often changes a share by 10 to 60% of itself, and typically moves a centre by 0.1 eV, or by 0.3 for an early metal's d and 0.7 for a metal's p."}, "notes": ["Our DFT code projects the states on free atoms' orbitals, made orthogonal by Löwdin's method, and our own script averages over energy, so counts and shares are approximate.", "A shell's centre is the mean energy of the middle 80% of its filled states, over all its element's atoms, and its marks are the means around their 10% and 90% points. Its count includes its share of the bonds, so a formally empty shell has one too.", "In our tests against measurement (in arXiv:1505.05245 and arXiv:2007.11150), r²SCAN put the d states of Zn and Cd 1.6 to 3.2 eV too high.", "Energies are from the Fermi level, and states are counted down to −12 eV, or −17 for Zn 3d. A shell may have gaps between its marks, so its centre is a mean and needn't be a level. Weight in a distant band can pull a mark far out, and the centre too.", "Densities of states are of both spins, and are converged to about 5%, except beside narrow peaks and in dips. Those at the Fermi level are averaged over about 0.1 eV, so beside a steep edge they take in its tail.", "The rest of the states lies in shells that aren't named, such as most elements' outer s, or in no orbital, as between the atoms. Most metals' empty p shells aren't projected on, so their neighbours' counts and shares take in part of that weight.", "The empty d shell of Ca is projected on for the shares, and not for the counts.", "The d shell of Ca is wide enough to take in part of the neighbours' states, so its weight at the Fermi level can be too high.", "The remaining notes are on the crystal's structure and ground state.", "r²SCAN can give a metal moments that are too large, or that the real one lacks, and can choose the wrong order."], "structure": {"cell": {"a": 8.297, "c": 12.019}, "sites": [["Ca", "6c", 0, 0, 0.3479], ["Ni", "9d", 0.5, 0, 0.5], ["Ni", "18f", 0.2934, 0, 0], ["Ni", "18h", 0.1649, 0.8351, 0.1789], ["Zn", "6c", 0, 0, 0.1014]], "relaxed_in": "r²SCAN", "starting_structure": "a calculated one from the Alexandria database"}, "values": {"filled_shells": {"Ni 3d": {"electrons_per_atom": 8.9, "centre_eV": -2.0, "lower_mark_eV": -3.7, "upper_mark_eV": -0.6}, "Zn 3d": {"electrons_per_atom": 10.0, "centre_eV": -7.56, "lower_mark_eV": -7.9, "upper_mark_eV": -7.0}}, "states_at_the_fermi_level_per_eV_per_atom": 0.99, "mean_states_per_eV_per_atom_in_ranges_from_the_fermi_level": {"−1.5 to 0 eV": 1.88, "−0.3 to 0 eV": 1.03, "0 to 0.3 eV": 0.79, "0 to 1.5 eV": 0.55}, "shares_at_the_fermi_level_percent": {"Ni 3d": 87, "Ca 3d": 2, "the rest": 11}, "states_at_the_fermi_level_per_eV_per_atom_of_its_element": {"Ca 3d": 0.16, "Ni 3d": 1.09, "Zn 3d": 0.013}}, "ground_state": {"method": "r²SCAN", "program": "our DFT code", "energy_above_hull_meV_per_atom": 18, "magnetic_order": "ferromagnetic"}, "notes_on_the_results": {"notes": ["Within 1.5 eV of the Fermi level the density of states, per eV and atom and averaged over about 0.1 eV, is highest (2.55) at −0.90 eV. Within 1.5 eV of the Fermi level it is lowest (0.37) at +0.90 eV."]}, "run_times": {"this_property": ["Our DFT code, r²SCAN single point with density of states, 2 runs (19 atoms, 6×6×6 k-mesh, 11×11×11 k-mesh for the density of states, spin-polarised): 1.8 to 2.7 min each on 16 vCPUs.", "Of these, the runs added for the analysis of the shells (methods run: r²SCAN) used 43 vCPU-minutes.", "Of these, the runs added for the analysis of the Fermi level (methods run: r²SCAN) used 28 vCPU-minutes.", "A calculation may also rest on runs that weren't added for it."]}}